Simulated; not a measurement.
{"formula": "C14H16CdN2O6", "space_group": "P2_1/c", "property": "relaxed structure and formation energy", "method": {"name": "r²SCAN+rVV10", "program": "dft", "known_error": "On molecular and organic crystals with hydrogen in our tests, none with a Hubbard U, it put 14 formation energies 0.1 eV per atom below their measured enthalpies, and made volumes 5% too small, on average. Its competing phases and elements may have used any of our builds. Put on one zero, their energies agreed within 0.13 meV per atom in nine of ten, but about one magnetic run in fifty ended in another state."}, "notes": ["The hull is built from a list of measured and predicted phases of these elements, in the same method. Most of those were relaxed by a learned potential and then loosely by DFT, which in a few left the potential's cell as it was.", "The formation energy leaves out zero-point energy, which matters with so much hydrogen.", "An organic compound can lie far above the hull and still keep, since its bonds change only over high barriers.", "The groups are judged by their atoms' distances, and leave out bonds to metals.", "A label such as H1 counts that element's sites, in the structure's order.", "The formation energy is relative to N₂ molecules, H₂ molecules, hcp Cd, graphite and O₂ molecules.", "Our list of phases has no other structure of this formula, so none was compared.", "The gap in r²SCAN+rVV10 is typically 20 to 30% too narrow, by our tests."], "values": {"formation_energy_eV_per_atom": -0.415, "energy_above_hull_meV_per_atom": 144, "cohesive_energy_eV_per_atom": 4.86, "band_gap_eV": 3.71, "gap_is_direct": true, "least_direct_gap_eV": 3.71, "density_g_per_cm3": 1.92, "volume_Å3_per_atom": 9.32, "magnetic_order": "none", "covalent_groups_of_non_metals_per_formula_unit": {"C7H6NO2": 2, "H2O": 2}, "dimensions_of_bonding": 2, "is_polar": false, "nearest_neighbours_Å": {"H–O": 0.97, "H–C": 1.08, "C–O": 1.26, "N–C": 1.33, "C–C": 1.39, "Cd–O": 2.29}, "neighbours": {"N": "2 C at 1.33 and 1.34 Å (119° apart) and 1 Cd at 2.33 Å", "H1": "1 O at 0.97 Å, facing 1 O at 1.92 Å (O–H···O 146°)", "H2": "1 O at 0.99 Å, facing 1 O at 1.67 Å (O–H···O 171°)", "H3, H4, H5, H6, H7 and H8": "1 C at 1.08 to 1.10 Å", "Cd": "4 O (2 at 2.29 and 2 at 2.32 Å) and 2 N at 2.33 Å [CdO₄N₂ octahedron, angles 85 to 95°]", "C1": "2 O at 1.26 Å (125° apart) and 1 C at 1.53 Å", "C2": "2 H at 1.09 and 1.10 Å (107° apart) and 2 C at 1.50 and 1.53 Å (C–C–C 114°)", "C3 and C6": "1 H at 1.08 to 1.09 Å, 1 N at 1.33 to 1.34 Å and 1 C at 1.39 Å (N–C–C 122 to 123°)", "C4 and C7": "1 H at 1.08 Å and 2 C at 1.39 to 1.40 Å (C–C–C 119°)", "C5": "3 C (1 at 1.39, 1 at 1.40 and 1 at 1.50 Å)", "O1": "2 H at 0.97 and 0.99 Å (111° apart) and 1 Cd at 2.32 Å", "O2": "1 C at 1.26 Å", "O3": "1 C at 1.26 Å and 1 Cd at 2.29 Å (C–O–Cd 122°)"}, "lowest_mixture_of_other_formulas": [{"formula": "NH3·H2O", "space_group": "Pbca", "share_of_atoms": 0.359, "formation_energy_eV_per_atom": -0.675}, {"formula": "C", "share_of_atoms": 0.359}, {"formula": "H2O", "space_group": "R-3", "share_of_atoms": 0.154, "formation_energy_eV_per_atom": -1.067, "structure_is_from": "the Materials Project"}, {"formula": "Cd(OH)2", "space_group": "Cm", "share_of_atoms": 0.128, "formation_energy_eV_per_atom": -1.19, "structure_is_from": "the Materials Project"}], "energy_above_that_mixture_meV_per_atom": 144}, "structure": {"cell": {"a": 9.311, "b": 8.583, "c": 10.995, "beta": 124.15}, "sites": [["N", "4e", 0.2753, 0.0642, 0.0589], ["H", "4e", 0.023, 0.1495, 0.2214], ["H", "4e", 0.0963, 0.5162, 0.8029], ["H", "4e", 0.1795, 0.0513, 0.6412], ["H", "4e", 0.1687, 0.1709, 0.8582], ["H", "4e", 0.2781, 0.7035, 0.3427], ["H", "4e", 0.2987, 0.0398, 0.5614], ["H", "4e", 0.4015, 0.537, 0.7638], ["H", "4e", 0.4511, 0.2297, 0.415], ["Cd", "2a", 0, 0, 0], ["C", "4e", 0.141, 0.6611, 0.0281], ["C", "4e", 0.2591, 0.5263, 0.1227], ["C", "4e", 0.2885, 0.1477, 0.9632], ["C", "4e", 0.4034, 0.6644, 0.3698], ["C", "4e", 0.4154, 0.5761, 0.2689], ["C", "4e", 0.4197, 0.0305, 0.1899], ["C", "4e", 0.4468, 0.2018, -0.0043], ["O", "4e", 0.1012, 0.0635, 0.2402], ["O", "4e", 0.0961, 0.6698, 0.8966], ["O", "4e", 0.094, 0.7464, 0.5881]], "relaxed_in": "r²SCAN+rVV10", "before_relaxation": {"source": "a measured one from the Crystallography Open Database", "space_group": "P2_1/c", "cell": {"a": 9.318, "b": 8.822, "c": 11.199, "beta": 124.04}, "sites": [["N", "4e", 0.2737, 0.0759, 0.0624], ["H", "4e", 0.0272, 0.1345, 0.2259], ["H", "4e", 0.0883, 0.505, 0.7909], ["H", "4e", 0.1923, 0.0312, 0.6367], ["H", "4e", 0.192, 0.1785, 0.8798], ["H", "4e", 0.2953, 0.6975, 0.3457], ["H", "4e", 0.3022, 0.0148, 0.5712], ["H", "4e", 0.4072, 0.5111, 0.7564], ["H", "4e", 0.456, 0.24, 0.4342], ["Cd", "2a", 0, 0, 0], ["C", "4e", 0.146, 0.6696, 0.0282], ["C", "4e", 0.2617, 0.5389, 0.1225], ["C", "4e", 0.2909, 0.155, 0.9695], ["C", "4e", 0.4032, 0.6673, 0.3678], ["C", "4e", 0.4167, 0.585, 0.2681], ["C", "4e", 0.4183, 0.0431, 0.1908], ["C", "4e", 0.4491, 0.2035, 0.0009], ["O", "4e", 0.0875, 0.0583, 0.2333], ["O", "4e", 0.0908, 0.6681, 0.8976], ["O", "4e", 0.1101, 0.7329, 0.5881]]}}, "measured": ["Measured at an unlisted temperature: a = 9.318 Å, b = 8.822 Å, c = 11.199 Å and β = 124.04° (Zeitschrift für Kristallographie - New Crystal Structures 225, 129, 2010; COD 8102634). The relaxed volume is 4.7% smaller. In the measured cell, the relaxed fractional coordinates put every atom but H within 0.20 Å of its measured place, and every H within 0.26 Å. A measured place of H is often rough, above all where it was found with X-rays, which hardly see H and put it too near the atom that it is bonded to."], "notes_on_the_results": {"notes": ["DFT reaches this structure both by itself and after a learned potential has taken the relaxation's first steps. No distortion of lower symmetry was looked for, except any that an order of spins or orbitals brings, so the crystal may be unstable against one.", "The strongest bonds, judged by their lengths, form layers, and the shortest contact between those is H–O at 1.67 Å. Between atoms other than H it is O–O at 2.66 Å.", "No moments survive from a start with parallel spins.", "The band gap is direct, at Γ. The conduction bands are as low at a point near k = (0.11, 0.04, −0.52), to within 0.01 eV. Here k is in the reciprocal axes of the conventional cell."]}, "run_times": {"relaxation_and_ground_state": ["The learned potential PET-MAD, first guess at the structure, which DFT may not use (78 atoms): 37 s on 4 vCPUs (Intel Xeon).", "r²SCAN+rVV10 single point, 2 runs (78 atoms, 18 k-points, spin-polarised): 20 to 23 s each on 16 vCPUs (AMD EPYC).", "r²SCAN+rVV10 relaxation, 5 runs (78 atoms): from 15 s (16 k-points, 2 steps) to 53 s (18 k-points, 17 steps) on 16 vCPUs (AMD EPYC), summing to 2.5 min.", "r²SCAN+rVV10 single point with band energies, 3 runs (78 atoms, 16 k-points): from 16 s (bands at 15 k-points) to 41 s (bands at 60 k-points) on 16 vCPUs (AMD EPYC), summing to 80 s.", "Together these used 75 vCPU-minutes."]}}